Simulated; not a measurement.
{"formula": "Sr2CeNpN4", "space_group": "P2/m", "property": "orbital make-up of the electronic states", "method": {"name": "r²SCAN, with Löwdin's projections of the states", "program": "our DFT code", "known_error": "In our tests on 61 crystals, our DFT code and VASP agreed within 0.05 eV on a centre and 1 point on a share nine times in ten, but another choice of orbitals often changes a share by 10 to 60% of itself, and typically moves a centre by 0.1 eV, or by 0.3 for an early metal's d and 0.7 for a metal's p."}, "notes": ["Our DFT code projects the states on free atoms' orbitals, made orthogonal by Löwdin's method, and our own script averages over energy, so counts and shares are approximate.", "A shell's centre is the mean energy of the middle 80% of its filled states, over all its element's atoms, and its marks are the means around their 10% and 90% points. Its count includes its share of the bonds, so a formally empty shell has one too.", "What a shell has below the lowest energy that is counted, as in the 2s bands of N, O and F, is left out, so its count can be short.", "Energies are from the valence-band top, and states are counted down to −12 eV. A shell may have gaps between its marks, so its centre is a mean and needn't be a level. Weight in a distant band can pull a mark far out, and the centre too.", "In reality the 5f states of Np are much changed by spin–orbit coupling and by correlation, which are left out, so their figures are only a rough guide.", "The shares of the highest filled and the lowest empty state are means over any states that are degenerate with them. Those within 0.3 eV can differ, since a flatter band nearby can outweigh that state.", "The rest of the states lies in shells that aren't named, such as most elements' outer s, or in no orbital, as between the atoms. Most metals' empty p shells aren't projected on, so their neighbours' counts and shares take in part of that weight.", "The empty d shell of Sr is projected on for the shares, and not for the counts.", "The d shells of Sr, Ce and Np are wide enough to take in part of the neighbours' states, so their weight in the filled states can be too high.", "These states are calculated without spin–orbit coupling, which would split Ce 4f, and could mix or swap the make-up of the band edges.", "The remaining notes are on the crystal's structure and ground state.", "A partly filled 5f shell has several states in r²SCAN, and a calculation can end in one that is up to 0.1 eV per atom above the lowest, with another gap and another ranking of the magnetic orders.", "The ground state's moments on neptunium are the spins alone, without the orbital moments that spin–orbit coupling brings. The real moments on neptunium, and their order, may be quite different, or they may vanish.", "r²SCAN puts the filled 5f levels of neptunium too high and the empty ones too low, so the real gap may be much wider than r²SCAN's.", "The ground state's two gaps alone don't show whether spin–orbit coupling has inverted the bands.", "r²SCAN can choose the wrong magnetic order, or give one to a crystal that really has none."], "structure": {"cell": {"a": 6.266, "b": 3.621, "c": 6.325, "beta": 109.19}, "sites": [["Sr", "1a", 0, 0, 0], ["Sr", "1e", 0.5, 0.5, 0], ["Ce", "1f", 0, 0.5, 0.5], ["Np", "1g", 0.5, 0, 0.5], ["N", "2m", 0.2396, 0, 0.705], ["N", "2n", 0.2692, 0.5, 0.2952]], "relaxed_in": "r²SCAN", "starting_structure": "a calculated one from the Alexandria database"}, "values": {"filled_shells": {"Ce 5d": {"electrons_per_atom": 1.7, "centre_eV": -2.83, "lower_mark_eV": -3.8, "upper_mark_eV": -1.7}, "Ce 4f": {"electrons_per_atom": 0.9, "centre_eV": -1.8, "lower_mark_eV": -2.9, "upper_mark_eV": -0.6}, "Np 6d": {"electrons_per_atom": 1.7, "centre_eV": -2.9, "lower_mark_eV": -3.8, "upper_mark_eV": -1.8}, "Np 5f": {"electrons_per_atom": 3.8, "centre_eV": -1.0, "lower_mark_eV": -2.5, "upper_mark_eV": -0.3}, "N 2p": {"electrons_per_atom": 4.2, "centre_eV": -2.45, "lower_mark_eV": -3.5, "upper_mark_eV": -1.5}}, "shares_within_0.3_eV_of_the_valence_band_top_percent": {"Np 5f": 73, "N 2p": 13, "Ce 4f": 7, "Sr 4d": 4, "Ce 5d": 2, "Np 6d": 1, "the rest": 1}, "shares_within_0.3_eV_of_the_conduction_band_bottom_percent": {"Ce 4f": 74, "Sr 4d": 12, "Np 5f": 5, "Np 6d": 4, "Ce 5d": 3, "N 2p": 1, "the rest": 1}, "shares_of_the_highest_filled_state_percent": {"Np 5f": 49, "Ce 4f": 28, "N 2p": 21, "the rest": 2}, "shares_of_the_lowest_empty_state_percent": {"Sr 4d": 57, "Np 6d": 20, "Ce 5d": 19, "N 2p": 3, "the rest": 1}, "other_spins_edge_below_the_valence_band_top_eV": 1.19, "other_spins_edge_above_the_conduction_band_bottom_eV": 0.13, "top_and_bottom_have_opposite_spins": false}, "ground_state": {"method": "r²SCAN", "program": "our DFT code", "energy_above_hull_meV_per_atom": 0, "magnetic_order": "ferromagnetic"}, "run_times": {"this_property": ["Our DFT code, r²SCAN single point with density of states, 2 runs (8 atoms, 200 k-points, 1,500-point k-mesh for the density of states, spin-polarised): 3.5 min each on 16 vCPUs (Intel Xeon).", "Of these, the runs added for the analysis of the shells (methods run: r²SCAN) used 57 vCPU-minutes.", "Of these, the runs added for the analysis of the band edges (methods run: r²SCAN) used 57 vCPU-minutes.", "A calculation may also rest on runs that weren't added for it."]}}